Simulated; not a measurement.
{"formula": "CuAlSe2", "space_group": "I-42d", "property": "Raman spectrum", "method": {"name": "harmonic modes at Γ, from force constants, Born charges and Raman tensors by perturbation theory in r²SCAN, with Placzek's formula for a powder's areas at 532 nm and 300 K, off resonance", "program": "The DFT code, with our own scripts for the modes, their symmetries and their areas", "known_error": "In our tests on 40 insulators, half of 110 measured Raman lines were met within 1.4%, and nine in ten within 7%; the line of largest area was the one that is measured strongest in 8 of 10 crystals (whose spectra we took from memory), and no efficiency was set against a measured one."}, "notes": ["Strongest means of largest area. Widths aren't calculated, and a narrow line may stand taller.", "Stability away from Γ wasn't calculated.", "The remaining notes are on the crystal's structure and ground state.", "r²SCAN puts Cu's and Ag's filled d levels too high, so such a compound's gap is typically 0.6 to 1.1 eV too narrow, and can close."], "caution": "Some of these results are doubtful; see the notes after them.", "values": {"lines_allowed_by_symmetry": 13, "strongest_line_cm-1": 186, "strongest_line_percent_of_area": 62, "strongest_line_efficiency_1e-9_per_cm_per_sr": 2200, "total_efficiency_1e-9_per_cm_per_sr": 3500, "lines": [{"frequency_cm-1": 65, "symmetry": "E", "area_percent_of_strongest": 5, "kinetic_energy_and_motion": "Cu 59%, Se 38%"}, {"frequency_cm-1": 94, "symmetry": "B1", "area_percent_of_strongest": 2, "kinetic_energy_and_motion": "Cu 69%, Se 26%"}, {"frequency_cm-1": 162, "symmetry": "E", "area_percent_of_strongest": 14, "kinetic_energy_and_motion": "Cu 49%, Se 44%; stretches Cu–Se"}, {"frequency_cm-1": 186, "symmetry": "A1", "area_percent_of_strongest": 100, "kinetic_energy_and_motion": "Se 100%"}, {"frequency_cm-1": 188, "symmetry": "E", "area_percent_of_strongest": 22, "kinetic_energy_and_motion": "Se 63%, Cu 36%; stretches Cu–Se"}, {"frequency_cm-1": 190, "symmetry": "B2", "area_percent_of_strongest": 15, "kinetic_energy_and_motion": "Se 66%, Cu 32%; stretches Cu–Se"}, {"frequency_cm-1": 335, "symmetry": "B2", "area_percent_of_strongest": "<1", "kinetic_energy_and_motion": "Al 71%, Se 29%; stretches Al–Se"}, {"frequency_cm-1": 338, "symmetry": "E", "area_percent_of_strongest": "<1", "kinetic_energy_and_motion": "Al 76%, Se 24%; stretches Al–Se"}, {"frequency_cm-1": 359, "symmetry": "E", "area_percent_of_strongest": "<1", "kinetic_energy_and_motion": "Al 86%; stretches Al–Se"}, {"frequency_cm-1": 367, "symmetry": "B1", "area_percent_of_strongest": "<1", "kinetic_energy_and_motion": "Al 89%; stretches Al–Se"}], "other_lines_cm-1": [91, 112, 186], "optical_modes_by_where_symmetry_allows_them": {"Raman": "A1 + 3B1", "Raman and infrared": "3B2 + 6E", "neither Raman nor infrared": "2A2"}, "mean_electronic_permittivity": 6.96}, "measured": ["Measured: electronic permittivity 6.3 (298 K, from refractive index squared).", "Measured: electronic permittivity 6.3 (chalcopyrite, from refractive index squared)."], "structure": {"cell": {"a": 5.595, "c": 11.046}, "sites": [["Cu", "4a", 0, 0, 0], ["Al", "4b", 0, 0, 0.5], ["Se", "8d", 0.2526, 0.25, 0.125]], "relaxed_in": "r²SCAN", "starting_structure": "a measured one from the Crystallography Open Database"}, "ground_state": {"method": "r²SCAN", "program": "dft", "energy_above_hull_meV_per_atom": 0, "magnetic_order": "none"}, "notes_on_the_results": {"notes": ["Of the 13 lines, 10 are described in full. What is described has about 98% of the area, and takes in every line that has 3% of the strongest one's area or more.", "With a least direct gap of only 1.50 eV in r²SCAN, the Raman strengths are rough, and in our test a gap of 1.2 eV gave ZnO the wrong strongest line. They grow fast as a gap narrows, so any error in the gap shows in them, and a laser of 2.33 eV that is near the real gap, or above it, gives other strengths, by resonance.", "Polar modes are given at their transverse frequencies, with only the Raman area that is scattered near those. Their longitudinal and oblique waves scatter at other frequencies, up to 388 cm⁻¹, and are left out of the lines, the total and the shares."]}, "run_times": {"this_property": ["r²SCAN DFPT Γ-point phonons, permittivity and Born charges with their ground state (8 atoms, 5×5×5 k-mesh, 6×6×6 k-mesh for the field's response in a reduced basis): 4.8 min on 16 vCPUs (Intel Xeon).", "r²SCAN DFPT Raman tensors and χ⁽²⁾ with their ground state, 2 runs (8 atoms): 11 min (4×4×4 k-mesh, 6×6×6 k-mesh for the field's response in a reduced basis) and 24 min (6×6×6 k-mesh, 640-point k-mesh for the field's response in a reduced basis) on 16 vCPUs (AMD EPYC).", "Together these used 11 vCPU-hours."]}}